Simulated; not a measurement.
{"material": "amorphous Zr₅₂Pb₄₈ oxide", "family": "optical oxide films and glasses", "design": {"base": "Zr", "second": "Pb", "second_percent": 48, "third": null, "third_percent": 0, "fourth": null, "fourth_percent": 0}, "nominal_atomic_percent": {"O": 60.32, "Pb": 19.05, "Zr": 20.63}, "method": "One cell of this glass, which learned potentials quenched from the melt and DFT then relaxed. One cell's values scatter about the glass's. Springs kept the hot anions from pairing. So fast a quench leaves more disorder than a real glass has, and the composition may really crystallise or unmix. VASP then calculated the cells in r²SCAN+rVV10 at one k-point, without spin. A cell counts as relaxed if no force is over 0.15 eV/Å. A learned potential proposes how the ions follow a strain or a field, and directions in which it slides are pinned. That can leave one cell's modulus a fifth too high. The moduli are Voigt's averages, an upper bound. Neighbours are counted within 1.32 times the cation's usual distance to its three nearest anions, and their means are over the cations. The mean bond length averages each kind of bond's median. The formation energy is from the elements' crystals and molecules, whose runs had their own cutoff and k-meshes, with no correction. The electrons' responses are plain r²SCAN's. The spectrum is of independent electrons on a finer mesh, with the empty bands raised by HSE06's shift. Tauc's line is fitted where α is 30,000 to 200,000 per cm, and no gap is given where it ends well below the cells' lowest transitions. The index is at 633 nm, from ε∞ in a finite field, with that spectrum's dispersion.", "check_against_measurements": {"summary": "Against measurements on dense films and bulk glasses of oxides and oxynitrides, this method's mean error, and its root-mean-square error in a change, were: density 1% low and 5% (45 cases); Young's modulus 18% low and 21% (29 cases); index 1% high and 3% (34 cases); dielectric constant κ 3% low and 37% (76 cases); Tauc gap 13% low and 23% (31 cases, and 1 with no value). Over amorphous materials of all sorts, they were 1% high and 2% for 50 bond lengths, and 1% high and 13% for 53 coordination numbers. No formation energy or thermal conductivity was compared.", "properties": {"density": {"bar": "met", "least_change_taken_as_resolved": "12%"}, "Young's modulus": {"bar": "missed, with an error in a change of 21% (23% among films), against a bar of 11% and 64% for predicting no change", "least_change_taken_as_resolved": "26%"}, "refractive index": {"bar": "missed, with an error in a change of 4.1% among films, against a bar of 3.5% and 19% for predicting no change", "least_change_taken_as_resolved": "7%"}, "dielectric constant κ": {"bar": "missed, with an error in a change of 37% (45% among films), against a bar of 15% and 90% for predicting no change", "least_change_taken_as_resolved": "57%"}, "Tauc gap": {"bar": "missed, with an error in a change of 23%, against a bar of 9% and 39% for predicting no change", "least_change_taken_as_resolved": "26%"}, "mean bond length": {"bar": "missed, with an error in a change of 2.7% among films, against a bar of 2% and 22% for predicting no change", "least_change_taken_as_resolved": "4%"}, "mean coordination number": {"bar": "missed, with an error in a change of 13% (15% among films), against a bar of 10% and 69% for predicting no change", "least_change_taken_as_resolved": "17%"}}}, "known_limit": "In the comparison with measurements, five of nine films with much La or Zr had a calculated κ of 1.6 to 1.8 times the measured one, though two of LaLuO₃ had a third too little. So a rise in κ that comes from adding either may not be real.", "atoms_in_the_cell": {"O": 59, "Pb": 19, "Zr": 20}, "density_g_per_cm3": 7.017, "youngs_modulus_gpa": 62.618, "mean_coordination": 5.436, "mean_bond_length_angstrom": 2.24, "formation_energy_ev_per_atom": -2.679, "static_dielectric_constant": 22.114, "refractive_index": 2.312, "tauc_gap_ev": 3.215, "bulk_modulus_gpa": 44.552, "shear_modulus_gpa": 24.735, "electronic_dielectric_constant": 5.021, "hse06_gap_between_levels_at_gamma_ev": 3.407, "failures": [], "structure_from_the_learned_potential": {"cubic_cell_side_angstrom": 11.867, "positions_angstrom": {"O": [[6.933, 0.095, 1.755], [0.101, 4.178, 10.152], [10.049, 3.172, 7.538], [10.24, 0.659, 1.085], [5.182, 9.791, 8.169], [7.844, 3.07, 2.186], [3.347, 6.251, 3.157], [6.731, 2.402, 9.072], [8.75, 10.988, 5.159], [0.148, 7.256, 0.839], [2.96, 0.267, 6.859], [0.178, 1.209, 10.829], [10.585, 9.297, 11.69], [8.118, 7.192, 0.967], [1.083, 3.244, 4.669], [11.432, 1.095, 5.504], [11.403, 0.589, 8.165], [2.646, 8.374, 0.215], [2.446, 0.773, 4.337], [10.148, 10.102, 7.935], [5.835, 6.605, 6.522], [5.643, 1.86, 3.812], [8.664, 2.778, 5.315], [9.944, 5.451, 1.456], [0.943, 5.537, 3.047], [2.598, 2.88, 11.824], [9.127, 8.075, 5.867], [4.892, 4.449, 11.098], [7.533, 9.227, 3.424], [0.88, 10.973, 2.443], [6.428, 3.463, 6.271], [11.182, 9.939, 5.329], [5.262, 2.154, 0.98], [3.179, 3.287, 2.78], [9.85, 2.637, 10.141], [2.973, 5.479, 5.974], [4.73, 10.3, 1.475], [10.097, 9.698, 2.278], [4.645, 4.292, 8.4], [8.659, 0.664, 7.651], [5.744, 5.329, 1.616], [7.707, 4.42, 11.385], [1.199, 10.689, 11.703], [5.12, 4.637, 4.394], [2.011, 2.271, 9.296], [3.511, 2.74, 5.971], [6.082, 6.508, 9.685], [2.933, 5.632, 0.545], [5.907, 0.457, 6.628], [4.824, 11.283, 4.062], [7.944, 4.639, 8.353], [3.43, 11.804, 9.968], [10.647, 5.237, 5.327], [3.054, 0.403, 1.185], [10.584, 3.294, 3.455], [10.217, 7.363, 3.315], [2.291, 8.786, 2.76], [7.784, 5.273, 3.633], [0.612, 3.103, 7.121]], "Pb": [[6.995, 9.745, 1.298], [11.03, 2.817, 0.215], [10.011, 11.687, 9.694], [8.429, 5.926, 5.912], [4.983, 6.804, 11.684], [9.235, 1.364, 3.147], [1.585, 10.263, 4.46], [11.035, 8.359, 6.982], [6.602, 11.667, 8.63], [4.1, 1.945, 8.468], [0.709, 8.484, 10.82], [6.61, 7.969, 8.129], [5.492, 6.692, 3.541], [3.067, 10.337, 8.337], [9.583, 4.929, 9.933], [2.314, 4.562, 10.131], [1.419, 1.817, 2.654], [6.477, 10.18, 5.276], [7.374, 1.915, 0.199]], "Zr": [[8.028, 2.715, 7.456], [6.869, 3.462, 4.224], [1.639, 1.73, 6.068], [5.027, 0.444, 2.177], [2.174, 0.972, 11.11], [10.864, 3.227, 5.623], [4.099, 3.84, 1.043], [4.515, 0.999, 5.324], [4.8, 4.901, 6.494], [10.856, 5.297, 3.287], [2.011, 6.951, 1.783], [11.271, 10.857, 1.047], [11.707, 2.512, 8.941], [2.693, 10.125, 1.284], [10.049, 7.728, 1.303], [2.598, 4.653, 4.225], [6.281, 4.441, 9.652], [9.434, 9.232, 4.192], [10.189, 11.609, 6.524], [7.856, 5.179, 1.44]]}}, "structure_relaxed_by_dft": {"cubic_cell_side_angstrom": 11.664, "positions_angstrom": {"O": [[6.885, 0.256, 1.861], [0.206, 3.626, 10.095], [9.701, 2.96, 7.669], [9.895, 0.597, 1.135], [4.914, 9.613, 8.037], [7.784, 3.155, 2.034], [3.467, 5.555, 2.598], [6.293, 2.468, 9.187], [8.529, 10.825, 5.025], [0.264, 7.247, 0.598], [3.224, 0.516, 6.697], [0.312, 0.907, 11.343], [10.627, 9.307, 11.212], [8.106, 7.201, 0.704], [0.896, 3.108, 4.692], [11.123, 1.031, 5.83], [10.915, 0.065, 8.503], [2.871, 7.968, 0.191], [1.871, 0.52, 4.415], [9.689, 9.538, 7.771], [5.736, 6.723, 6.435], [5.692, 2.083, 3.69], [8.402, 2.802, 5.43], [9.951, 5.463, 1.327], [0.853, 5.506, 3.155], [2.991, 2.751, 10.982], [8.907, 7.889, 5.591], [4.648, 4.996, 10.983], [7.352, 9.076, 3.274], [0.969, 10.49, 2.268], [5.962, 3.158, 6.145], [10.967, 9.734, 5.218], [5.182, 2.347, 0.945], [3.035, 2.971, 2.667], [9.591, 2.441, 10.225], [3.099, 5.666, 5.417], [4.791, 10.196, 1.555], [9.865, 9.649, 2.02], [4.515, 4.64, 8.233], [8.42, 0.537, 7.614], [5.849, 5.481, 1.579], [7.577, 4.366, 11.084], [1.61, 10.33, 11.32], [5.639, 4.906, 4.346], [1.629, 1.246, 8.938], [3.323, 2.956, 5.622], [6.312, 6.673, 9.551], [2.179, 5.01, 0.516], [5.966, 0.719, 6.935], [4.782, 11.489, 4.167], [7.579, 4.46, 8.071], [3.877, 0.029, 9.738], [10.431, 5.19, 5.46], [3.037, 0.382, 1.226], [10.274, 3.264, 3.577], [10.214, 7.391, 3.148], [2.519, 8.357, 2.74], [8.206, 5.312, 3.448], [0.509, 3.003, 7.22]], "Pb": [[7.054, 9.794, 1.174], [10.856, 2.854, 0.408], [9.336, 10.717, 9.635], [8.1, 5.848, 5.829], [5.304, 7.148, 11.508], [8.829, 1.07, 2.999], [1.559, 9.923, 4.45], [10.832, 7.964, 6.723], [6.047, 11.309, 8.969], [3.891, 2.269, 8.623], [1.006, 8.335, 10.4], [6.623, 8.106, 7.907], [5.167, 6.84, 3.386], [2.843, 10.454, 8.101], [9.5, 4.606, 9.423], [2.106, 4.752, 9.999], [1.224, 1.568, 2.634], [6.29, 10.045, 5.112], [7.339, 1.987, 11.541]], "Zr": [[7.548, 2.402, 7.388], [7.057, 3.519, 4.004], [1.607, 1.697, 6.082], [4.956, 0.701, 2.208], [2.295, 0.823, 10.91], [10.558, 3.152, 5.7], [4.022, 4.021, 1.048], [4.777, 1.437, 5.5], [4.748, 4.988, 6.275], [10.446, 5.235, 3.355], [1.891, 6.644, 1.706], [11.269, 10.841, 0.796], [11.33, 2.034, 8.875], [2.845, 9.78, 1.296], [10.007, 7.706, 1.128], [2.395, 4.369, 4.084], [6.107, 4.636, 9.511], [9.301, 9.111, 3.977], [9.868, 11.266, 6.569], [7.871, 5.192, 1.291]]}}, "run_times": ["melt and quench on the learned potential PET-MAD-S 1.6 (with VASP's single points, to correct its pressure), 6 runs (98 to 101 atoms): 6,055 to 10,323 s each on 4 vCPUs (AMD EPYC).", "r²SCAN+rVV10 relaxation in VASP, 6 runs (98 to 101 atoms): 466 to 2,750 s each on 16 vCPUs (AMD EPYC, Intel Xeon).", "r²SCAN response to a field in VASP, 4 runs (98 to 101 atoms): 2,060 to 5,992 s each on 16 vCPUs (AMD EPYC, Intel Xeon).", "r²SCAN response to a field in VASP (again, by damped steps, as the Born charges had missed their sum rule), 3 runs (98 to 101 atoms): 5,328 to 7,805 s each on 16 vCPUs (AMD EPYC).", "r²SCAN+rVV10 force constants in VASP, 3 runs (98 to 101 atoms): 694 to 845 s each on 16 vCPUs (AMD EPYC, Intel Xeon).", "r²SCAN+rVV10 elastic constants in VASP, 6 runs (98 to 101 atoms): 989 to 2,576 s each on 16 vCPUs (AMD EPYC, Intel Xeon).", "HSE06 levels in VASP, 4 runs (98 to 101 atoms): 377 to 526 s each on 16 vCPUs (AMD EPYC, Intel Xeon).", "r²SCAN optical spectrum in VASP, 4 runs (98 to 101 atoms): 713 to 1,799 s each on 16 vCPUs (AMD EPYC, Intel Xeon).", "r²SCAN response to a field in VASP (again, by damped steps, as the Born charges had missed their sum rule), with no result: 3,591 s on 16 vCPUs (Intel Xeon)."]}